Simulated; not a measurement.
{"formula": "HfGeVO6", "space_group": "P4_2nm", "property": "magnetic ordering temperature, exchange couplings and magnons", "method": {"name": "r²SCAN+U (U = 1 eV on V) fit to collinear orders' energies, with a classical Monte Carlo", "program": "The DFT code and UppASD 6.0.2", "known_error": "On oxides and fluorides with a U it was mostly too low, and came within a quarter of the measured ordering temperature for 7 of 9 in our first test but only 1 of 11 in a second, where it gave 0.1 to 2 times the measured one, and it was far too high for a ferromagnetic iodide."}, "notes": ["The couplings are from the energies of collinear orders, with the relaxed crystal held. 14 runs were made, in cells of up to 36 atoms. The k-meshes have 24 to 75 points.", "The magnons are from linear spin-wave theory without anisotropy.", "The Curie–Weiss temperature is much rougher than an ordering temperature, and can have the wrong sign where couplings compete.", "A coupling's neighbours are the number of such pairs that an atom of its first site has, on average.", "With the same couplings, quantum spins S would have mean-field and Curie–Weiss temperatures (S + 1)/S times as large as these classical ones.", "With a U the couplings and magnons may still be too strong. Classical spins order too low, which can hide that in the temperature.", "The values leave out spin–orbit coupling.", "The remaining notes are on the crystal's structure and ground state.", "r²SCAN+U can choose the wrong magnetic order, or give one to a crystal that really has none.", "A U can give moments to a compound with one d electron that really has none, as it does the metal SrVO₃, and VO₂, whose ions really pair."], "values": {"neel_temperature_K": 9.5, "mean_field_temperature_K": 14, "curie_weiss_temperature_K": -14, "model_keeps_the_order": true, "magnon_bandwidth_meV": 9.0, "fastest_magnon_speed_km_per_s": 4.6, "slowest_magnon_speed_km_per_s": 2.3, "mean_spins_with_what_they_induce_μB": {"V": 1.0}, "chief_couplings": [{"pair": "V–V", "distance_Å": 4.57, "neighbours": 4, "spins": "parallel", "J_meV": 0.12}, {"pair": "V–V", "distance_Å": 5.57, "neighbours": 4, "spins": "opposed", "J_meV": -0.85}, {"pair": "V–V", "distance_Å": 5.57, "neighbours": 4, "spins": "opposed", "J_meV": -0.04}, {"pair": "V–V", "distance_Å": 6.47, "neighbours": 2, "spins": "parallel", "J_meV": -0.17}, {"pair": "V–V", "distance_Å": 9.07, "neighbours": 2, "spins": "parallel", "J_meV": -0.05}]}, "structure": {"cell": {"a": 4.573, "c": 9.066}, "sites": [["Hf", "2a", 0, 0, 0], ["Ge", "2a", 0, 0, 0.3372], ["V", "2a", 0, 0, 0.6683], ["O", "4c", 0.1827, 0.1827, 0.501], ["O", "4c", 0.2044, 0.2044, 0.1824], ["O", "4c", 0.2083, 0.2083, 0.8316]], "relaxed_in": "r²SCAN+U (U = 1 eV on V)", "starting_structure": "a calculated one from the Alexandria database"}, "ground_state": {"method": "r²SCAN+U", "program": "dft", "energy_above_hull_meV_per_atom": 75, "magnetic_order": "antiferromagnetic"}, "notes_on_the_results": {"notes": ["They are fitted to E = −Σ J e·e over pairs of unit vectors, so a positive J favours parallel spins. There are 5 couplings, out to 9.1 Å, which take in those of longer bonds. The fit has no separate term for 3 bonds within that reach, the shortest at 6.47 Å, so their couplings are either missing or taken in by others. The fit misses the energies by 0.00 meV per spin, where those energies span 3.8 meV per spin.", "All of one atom's couplings add up to: V +3.59 meV. In such a sum each counts as positive where it favours this order. In the model, parallel spins lie 3.6 meV per spin above this order, with the structure held.", "In the model this order is stable against every small turn, so no spiral, canting or other order lies lower."]}, "run_times": {"this_property": ["r²SCAN+U single point, 9 runs (spin-polarised): from 23 s (18 atoms, 75 k-points) to 53 s (36 atoms, 36 k-points) on 4 vCPUs (AMD EPYC), summing to 6.5 min.", "r²SCAN+U single point, 5 runs (36 atoms, spin-polarised): from 17 s (32 k-points) to 26 s (36 k-points) on 16 vCPUs (AMD EPYC), summing to 1.8 min.", "UppASD, classical Heisenberg Monte Carlo temperature scan with the model's ground state and spin waves (2 spins and 16 couplings per cell, supercells of some thousands of spins): 24 s on 16 vCPUs (AMD EPYC).", "Together these used 62 vCPU-minutes."]}}